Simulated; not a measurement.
{"formula": "CaYAuSe3", "space_group": "Cmcm", "property": "effective masses", "method": {"name": "r²SCAN without spin–orbit coupling or phonons, as the bare bands' conductivity masses, averaged over each edge's carriers at 300 K", "program": "The DFT code and BoltzTraP2 26.3.1", "known_error": "In our tests against HSE06 with spin–orbit coupling, r²SCAN's mean masses were 8% off for the electrons of 12 semiconductors and 13% off for the holes of nine, which were mostly too light."}, "notes": ["A carrier's mass is the harmonic mean over directions.", "The distance to the next band is the least at one k-point, among the states within 0.1 eV of the edge.", "Spin–orbit coupling on its heavy atoms can change the masses markedly.", "The remaining notes are on the crystal's structure and ground state.", "The gap in r²SCAN is typically 20 to 30% too narrow, by our tests."], "values": {"electron_mass_mₑ": 0.48, "electron_masses_by_direction_mₑ": {"along a": 0.39, "along b": 0.5, "along c": 0.6}, "electron_density_of_states_mass_mₑ": 0.49, "effective_density_of_conduction_states_at_300_K_per_cm3": 8.5e+18, "conduction_bottom_at": "Γ", "distance_to_the_next_conduction_band_eV": 0.13, "hole_mass_mₑ": 0.8, "hole_masses_by_direction_mₑ": {"along c": 0.45, "along a": 0.93, "along b": 2.1}, "hole_density_of_states_mass_mₑ": 1.1, "effective_density_of_valence_states_at_300_K_per_cm3": 2.9e+19, "valence_top_at": "Γ", "distance_to_the_next_valence_band_eV": 0.0}, "structure": {"cell": {"a": 4.037, "b": 13.502, "c": 10.702}, "sites": [["Ca", "4c", 0, 0.2357, 0.25], ["Y", "4a", 0, 0, 0], ["Au", "4c", 0, 0.5292, 0.25], ["Se", "4c", 0, 0.9002, 0.25], ["Se", "8f", 0, 0.3541, 0.5601]], "relaxed_in": "r²SCAN", "starting_structure": "a calculated one from the Alexandria database"}, "ground_state": {"method": "r²SCAN", "program": "dft", "energy_above_hull_meV_per_atom": 97, "magnetic_order": "none"}, "run_times": {"this_property": ["r²SCAN single point with band energies (12 atoms, 48 k-points, bands at 48 k-points): 49 s on 4 vCPUs (Intel Xeon).", "r²SCAN single point with band energies, 5 runs (12 atoms, 48 k-points): from 17 s (bands at 249 k-points) to 32 s (bands at 320 k-points) on 16 vCPUs (Intel Xeon), summing to 1.9 min.", "BoltzTraP2, band interpolation and Boltzmann transport (12 atoms, 5 bands, 579 irreducible k-points): 17 s on 4 vCPUs (AMD EPYC).", "Together these used 36 vCPU-minutes."]}}